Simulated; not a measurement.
{"step": "Ru(CH2CHCH2)2(cod)* → Ru(CH2CHCH2)(cod)* + CH2CHCH2*", "covered_by": "NH*, 12 in the cell, or 7.5 a nm²", "abbreviations": {"cod": "1,5-cyclooctadiene, C8H12"}, "face": "Ru(0001)", "about": "Part of a network of reactions for the thermal atomic layer deposition of Ru on itself. The slab was cut from the crystal at rev-vdW-DF2's lattice (a = 2.711, c = 4.276 Å), and is 6.4 Å thick, with its lowest 50% of atoms held. In rev-vdW-DF2's tests of this slab with Cl, CO and an adatom, a finer k-mesh than the energies' moved an energy of adsorption by up to 0.01 eV (0.5%), a wider cell (where the site was the same) by 0.01 eV (0.6%), and more held layers by 0.07 eV (3.3%), where the percentages are of those energies' mean size.", "method": "Plane-wave PAW DFT in our DFT code. rev-vdW-DF2 made the structures and vibrations, from starts that learned potentials proposed, and r²SCAN+rVV10, optB88-vdW and RPBE are single points on those structures. optB88-vdW is close kin to rev-vdW-DF2, so their agreement shows little. RPBE has no dispersion, so it binds large fragments too weakly, to the slab and to each other. A star marks what is adsorbed. Energies are electronic, with no zero-point energy unless they say so. PET-MAD ran with D3 dispersion. The slab is Ru100, with its lowest 50 atoms held, in a cell of 1.59 nm² by 27.5 Å, with a dipole correction. Its k-mesh is 2×2 shifted for structures and 3×3 shifted for energies, which are extrapolated from a Gaussian smearing of 0.2 eV. Each energy had a search for lower electronic states. rev-vdW-DF2's also tested for a magnet, and the other methods have spin only where it found one. In a bond or a structure the slab's atoms are marked (s) and the layer's (l), and z is from the slab's highest atom under the layer alone. Atoms count as bonded within 1.22 times the sum of their covalent radii plus 0.1 Å, and hollows of different stacking aren't told apart. Wavenumbers are with the slab held still, so by the reduced mass the stretch of a bond to one of its atoms is too low, by up to about half where that atom is much the lighter. The layer is held still too, so the stretch of a heavy atom's bond to one of its light atoms can be several times too low. The layer's copies are spectators, and whatever the equation names is added to them. Every structure has that same count, which stay whole on the slab but are arranged anew, and its energy is taken against the layer alone, as its own search arranged it, which needn't be the lowest way. What is added can squeeze the spectators into the rest of a small cell, which can cost more than on a wide face at this coverage. Only a metal atom that is added, bare or in a complex, may bond to spectators, and not if one of its ligands is their like. Any other bond to one counts as another species, and so as another step. Whether such a layer would form, or last at a process's temperature, isn't tested here. Each reactant and product is at its lowest found, in a cell of its own with the whole layer. But Ru(CH2CHCH2)2(cod)* was sought by landing the free molecule, so a lower form may lie behind a barrier. A path may pass through such a form, and the values still count from the given one.", "the_layer_alone_in_rev-vdW-DF2": {"copies_by_their_bonds": {"N to 3 Ru": 12}}, "search": "The learned potential PET-MAD began 32 scans, tried tops in 96 further arrangements of the spectators, and refined the lowest. DFT tried 3 of its lowest paths, and a lower one may exist. Moves between sites, of the spectators too, are taken to be faster than the step.", "known_errors": ["Against 15 barriers of small molecules on Ru, Rh, Ir and NiAl, derived from measurements (three are those of functionals that match molecular beams, one of them RPBE), the mean absolute error was 0.41 eV (46% of the mean size) in rev-vdW-DF2, 0.50 (55%) in r²SCAN+rVV10, 0.35 (39%) in optB88-vdW and 0.16 (18%) in RPBE. On average rev-vdW-DF2 put the 7 from the gas 0.56 eV (77%) too low, the 5 splittings on the surface 0.29 eV (31%) too low and the 3 recombinations 0.28 eV (22%) too high. In rev-vdW-DF2, 29 differences between them of over 0.2 eV (0.87 on average) were 58% off, and 86% had the right sign. So rev-vdW-DF2 missed our pass mark (0.2 eV and 25%, with differences under 50% off and 85% right in sign). RPBE met it. Trends between faces are barely tested. No measured case had a halogen, a precursor or a large ligand, or was on Mo or a silicide.", "In all 26 whole reactions that were checked against tabulated enthalpies (of metal halides, carbonyls and RuO₄), all four methods put the way from the gaseous precursor to the film too far uphill, by a mean 1.6 to 1.9 eV a molecule (47% to 57% of the mean size). Their spread doesn't show this error, and how it's shared among the steps is unknown.", "That check is of clean faces. Among spectators only two values were checked, water's binding among O on Ru and CO's barrier to burning among O on Rh (with 0.44 of a layer, against the measured 0.5), and the mean absolute error was 0.18 eV (20% of the mean size) in rev-vdW-DF2, 0.33 (37%) in r²SCAN+rVV10, 0.18 (21%) in optB88-vdW and 0.27 (30%) in RPBE. These are too few for a pass.", "A lower arrangement may exist. A fragment that is no step's reactant has seldom had such a start.", "Of 161 random states and tops on covered faces, a search twice as long from another seed found one lower by over 0.1 eV for 29 (18%), by 1.12 eV at most, and only a higher one for 25. It found one for 1 of the 2 that had none.", "In 14 random cases with no spin in the narrower cells, VASP's r²SCAN+rVV10 gave the saddles' heights over their two ends within 0.008 eV of this program's on average (1.0% of their mean size), and 0.04 eV at worst."], "outcome": "The top is a saddle that was converged on DFT's forces, with a negative curvature along its mode. DFT relaxations from its two sides gave the structures before and after it. Those could stop at 0.05 eV/Å, so either may be a shelf and no true minimum.", "top_above_the_reactants_eV": {"covered": {"r²SCAN+rVV10": 1.38, "RPBE": 1.7}}, "top_above_the_free_molecule_eV": {"covered": {"r²SCAN+rVV10": 0.31, "optB88-vdW": 0.26, "RPBE": 2.18, "signs": "agree"}}, "rates": {"about": "By transition-state theory, at kT/h over the highest in free energy of the top and the two sides, with no tunnelling, diffusion or count of equivalent paths. Where two fragments meet, a constant is per site, and is to be multiplied by both coverages. The adsorbate's atoms vibrate harmonically on a rigid slab, with imaginary modes and those under 50 cm⁻¹ raised to that, which understates the entropy of what is loosely bound. They leave out the layer's own vibrations and the entropy of its arrangements. The products apart have no energy here, so no rise to them is counted.", "°C": [200, 300, 400], "forward": {"rev-vdW-DF2_zero_point_change_to_the_top_eV": -0.11, "rev-vdW-DF2_prefactor_over_the_top_at_300_°C_per_s": "1.3e+13", "log10_rate_constant_per_s": {"rev-vdW-DF2": [0.1, 2.5, 4.1], "r²SCAN+rVV10": [-0.6, 1.9, 3.6], "optB88-vdW": [0.2, 2.5, 4.2], "RPBE": [-3.9, -0.9, 1.3], "range": [4.1, 3.4, 2.9], "range_without_RPBE": [0.8, 0.6, 0.6]}}, "from_the_gas": {"about": "Of an ideal gas that is trapped at every collision, and then either leaves or takes this step, on 15 sites a nm². It assumes a free way to where the path begins, which may be a ready hole in the layer, so the real chance may be orders of magnitude lower.", "collisions_per_site_and_s_at_10_Pa": [4700.0, 4300.0, 4000.0], "log10_chance_per_collision_if_the_way_in_is_free": {"rev-vdW-DF2": [-9.0, -8.0, -7.2], "r²SCAN+rVV10": [-6.9, -6.2, -5.7], "optB88-vdW": [-6.3, -5.8, -5.4], "RPBE": [-26.8, -22.7, -19.8], "range": [20.5, 16.9, 14.4], "range_without_RPBE": [2.7, 2.2, 1.8]}}}, "in_rev-vdW-DF2": {"apart": {"Ru(CH2CHCH2)2(cod)*": "no bond to the slab"}, "along_the_path": {"before": {"eV_against_the_top_on_the_structures_mesh": -1.29, "parting_Ru1–C10_Å": 2.22, "bonded": "no bond to the slab"}, "top": {"eV_against_the_top_on_the_structures_mesh": 0.0, "parting_Ru1–C10_Å": 2.7, "bonded": "C to 1 Ru"}, "after": {"eV_against_the_top_on_the_structures_mesh": -0.15, "parting_Ru1–C10_Å": 2.87, "bonded": "C to 1 Ru; Ru to a spectator's H"}}, "at_the_top": {"bonds_to_the_slab_Å": {"C10–Ru(s)": [2.31]}, "own_bonds_Å": {"Ru1–C2": 2.2, "Ru1–C5": 2.16, "C2–C5": 1.43, "Ru1–C7": 2.23, "C5–C7": 1.42, "C10–C13": 1.45, "C13–C15": 1.36, "Ru1–C18": 2.19, "Ru1–C20": 2.19, "C18–C20": 1.42, "C20–C22": 1.51, "Ru1–C28": 2.14, "C25–C28": 1.52, "Ru1–C30": 2.16, "C28–C30": 1.43, "C30–C32": 1.51, "C18–C35": 1.53}, "bader_charge_e": -0.23, "bader_charges_e": {"Ru1": 0.67, "C2": -0.12, "C5": -0.11, "C7": -0.14, "C10": -0.24, "C13": -0.03, "C15": -0.09, "C18": -0.14, "C20": -0.1, "C22": 0.06, "C25": 0.05, "C28": -0.09, "C30": -0.1, "C32": 0.05, "C35": 0.05}, "work_function_eV": {"the_layer_alone": 3.21, "with_it": 3.46}, "wavenumbers_cm-1": "53i 32 48 54 62 67 86 107 140 158 170 178 186 195 209 220 253 270 315 327 334 356 361 379 391 413 450 474 500 551 574 612 653 671 679 751 758 781 786 794 808 813 831 849 857 876 884 905 931 934 957 962 969 970 974 993 996 1001 1015 1061 1081 1142 1160 1167 1177 1189 1195 1199 1214 1225 1265 1277 1284 1310 1313 1342 1346 1358 1380 1407 1415 1424 1432 1438 1448 1454 1463 1472 1550 2873 2880 2930 2938 2940 2944 2952 2973 2980 2982 2984 2986 2999 3001 3006 3013 3016 3029 3062 3073 3081 3116", "to_the_nearest_spectators_Å": ["H16–H(l) 2.02", "H14–H(l) 2.11", "Ru1–H(l) 2.27"]}}, "notes": ["Ru(CH2CHCH2)2(cod)* is bound differently on the clean face (C to 2 Ru; H to 1 Ru; C to 1 Ru), so the two faces' values are of unlike states.", "The clean face's top is no saddle.", "In RPBE the reactant lies above the free molecule at this structure, so barriers and rates from that state mean little there."], "doubts": ["Some of these results are doubtful; see the notes after them."], "notes_on_the_results": {"doubts": ["On PET-MAD 13 of 112 starts of Ru(CH2CHCH2)2(cod)* on the clean face broke up, so it may split as it lands. Its state is only the lowest that stayed whole."]}, "run_times": ["a search for a fragment's layers with the learned potential PET-MAD (162 atoms): 2,599 s on 16 vCPUs (AMD EPYC).", "anneals by molecular dynamics, and relaxations with a learned potential, and not DFT (124 atoms): 93 s on one shared H100.", "relaxations with a learned potential, and not DFT (124 atoms): 1 s on one shared H100.", "rev-vdW-DF2 relaxation of a slab in our DFT code, 4 runs (124 atoms): 105 to 121 s each on 16 vCPUs (AMD EPYC).", "rev-vdW-DF2 single point on a slab in our DFT code, with a search for lower electronic states, 3 runs (124 atoms): 66 to 900 s each on 16 vCPUs (AMD EPYC).", "a search for a fragment's poses with the learned potential PET-MAD (137 atoms): 1,658 s on 16 vCPUs (Intel Xeon).", "a search for a step's saddles with the learned potential PET-MAD, 2 runs (137 to 161 atoms): 3,021 to 3,489 s each on 16 vCPUs (Intel Xeon).", "a search for a fragment's poses among spectators with the learned potential PET-MAD (161 atoms): 427 s on 16 vCPUs (Intel Xeon).", "rev-vdW-DF2 search for a saddle and its ends in our DFT code, with the learned potential PET-MAD choosing the steps (161 atoms): 13,253 s on 16 vCPUs (Intel Xeon).", "r²SCAN+rVV10 single point on a slab in our DFT code, with a search for lower electronic states, 2 runs (124 to 161 atoms): 358 to 915 s each on 16 vCPUs (AMD EPYC, Intel Xeon).", "optB88-vdW single point on a slab in our DFT code, with a search for lower electronic states, 2 runs (124 to 161 atoms): 111 to 205 s each on 16 vCPUs (AMD EPYC).", "RPBE single point on a slab in our DFT code, with a search for lower electronic states, 2 runs (124 to 161 atoms): 78 to 131 s each on 16 vCPUs (AMD EPYC).", "rev-vdW-DF2 single point on a slab in our DFT code, with a search for lower electronic states (161 atoms): 671 s on 32 vCPUs (AMD EPYC).", "rev-vdW-DF2 force constants of an adsorbate by finite differences in our DFT code, 7 runs (161 atoms): 2,106 to 7,733 s each on 16 vCPUs (AMD EPYC, Intel Xeon)."]}